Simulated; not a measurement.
{"formula": "La2Ru2Si", "space_group": "C2/c", "property": "orbital make-up of the electronic states", "method": {"name": "r²SCAN, with Löwdin's projections of the states", "program": "our DFT code", "known_error": "In our tests on 61 crystals, our DFT code and VASP agreed within 0.05 eV on a centre and 1 point on a share nine times in ten, but another choice of orbitals often changes a share by 10 to 60% of itself, and typically moves a centre by 0.1 eV, or by 0.3 for an early metal's d and 0.7 for a metal's p."}, "notes": ["Our DFT code projects the states on free atoms' orbitals, made orthogonal by Löwdin's method, and our own script averages over energy, so counts and shares are approximate.", "A shell's centre is the mean energy of the middle 80% of its filled states, over all its element's atoms, and its marks are the means around their 10% and 90% points. Its count includes its share of the bonds, so a formally empty shell has one too.", "Energies are from the Fermi level, and states are counted down to −12 eV, or −17 for La 5d and Si 3p. A shell may have gaps between its marks, so its centre is a mean and needn't be a level. Weight in a distant band can pull a mark far out, and the centre too.", "Densities of states are of both spins, and are converged to about 5%, except beside narrow peaks and in dips. Those at the Fermi level are averaged over about 0.1 eV, so beside a steep edge they take in its tail.", "The rest of the states lies in shells that aren't named, such as most elements' outer s, or in no orbital, as between the atoms. Most metals' empty p shells aren't projected on, so their neighbours' counts and shares take in part of that weight.", "The d shell of La is wide enough to take in part of the neighbours' states, so its weight in the filled states and at the Fermi level can be too high.", "The f shell of La is empty in the free atom, so its count is mixed in from other states, and its weight in the filled states and at the Fermi level depends much on the projection."], "structure": {"cell": {"a": 10.092, "b": 5.995, "c": 7.612, "beta": 110.16}, "sites": [["La", "8f", 0.1508, 0.1446, 0.1556], ["Ru", "8f", 0.1256, 0.3522, 0.5295], ["Si", "4e", 0, 0.5753, 0.25]], "relaxed_in": "r²SCAN", "starting_structure": "a calculated one from the Alexandria database"}, "values": {"filled_shells": {"La 5d": {"electrons_per_atom": 2.2, "centre_eV": -2.24, "lower_mark_eV": -5.3, "upper_mark_eV": -0.5}, "La 4f": {"electrons_per_atom": 0.2, "centre_eV": -1.6, "lower_mark_eV": -3.2, "upper_mark_eV": -0.4}, "Ru 4d": {"electrons_per_atom": 7.4, "centre_eV": -2.07, "lower_mark_eV": -3.8, "upper_mark_eV": -0.8}, "Si 3p": {"electrons_per_atom": 2.6, "centre_eV": -3.26, "lower_mark_eV": -4.4, "upper_mark_eV": -0.8}}, "states_at_the_fermi_level_per_eV_per_atom": 0.6, "mean_states_per_eV_per_atom_in_ranges_from_the_fermi_level": {"−1.5 to 0 eV": 0.94, "−0.3 to 0 eV": 0.57, "0 to 0.3 eV": 0.63, "0 to 1.5 eV": 0.67}, "shares_at_the_fermi_level_percent": {"Ru 4d": 39, "La 5d": 32, "Si 3p": 14, "La 4f": 4, "the rest": 11}, "states_at_the_fermi_level_per_eV_per_atom_of_its_element": {"La 5d": 0.48, "La 4f": 0.062, "Ru 4d": 0.58, "Si 3p": 0.43}}, "ground_state": {"method": "r²SCAN", "program": "our DFT code", "energy_above_hull_meV_per_atom": 82, "magnetic_order": "none"}, "notes_on_the_results": {"notes": ["Within 1.5 eV of the Fermi level the density of states, per eV and atom and averaged over about 0.1 eV, is highest (1.41) at −1.25 eV. It stays above half of that from −2.78 to −0.53 eV, which reaches beyond those 1.5 eV. Within 1.5 eV of the Fermi level it is lowest (0.38) at +0.70 eV."]}, "run_times": {"this_property": ["Our DFT code, r²SCAN single point with density of states (10 atoms, 245 k-points, 1,521-point k-mesh for the density of states): 45 s on 16 vCPUs (AMD EPYC)."]}}